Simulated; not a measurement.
{"material": "amorphous SiO₂/largely crystalline HfO₂ with an oxide layer of 50% Dy and 50% Ge", "family": "dipole layers between amorphous silica and largely crystalline hafnia", "design": {"dopant": "Ge", "codopant": "Dy", "share": 50}, "added_cations_1e14_per_cm2": {"Dy": 3.63, "Ge": 3.63}, "method": "Learned potentials made this structure. NEP89 quenched the two films, and PET-MAD relaxed them, and then, with every mass set to 25 u, melted the middle of the stack at 5000 K, held it at 3200 K for 4.5 ps, cooled it to 1400 K in 9 ps and then to 100 K, and relaxed it. r²SCAN in our DFT code at 500 eV (PAW, Γ point, dipole correction) then relaxed it for up to 12 steps, towards 0.12 eV/Å. Atoms tagged 0 stayed where the potentials put them, and those tagged 2 moved as one body. The undoped stacks' and crystalline oxides' values were calculated beforehand in our DFT code, with the same PAW files. A threshold shift is the vacuum step of a blank, which is the same stack with a layer of HfO₂, less this stack's. The learned potential is poor for open 4f shells, so it melted Y in place of Dy, and only the DFT relaxation tells the two apart. There Dy is trivalent, with its 4f electrons held in the core, so their levels are left out of the gap.", "check_against_measurements": "This method missed its check: for six elements, differences between mean shifts were 0.32 V off, where 0.25 was allowed and predicting no change gives 0.44. That supports a large change's direction, and not its size. The other quantities are unchecked. Measured with Dy alone, in other stacks: about −0.25 V from a 1 nm cap, of which an unknown share reached the interface (Van Elshocht et al., Journal of Vacuum Science and Technology B 27, 209, 2009). No measured shift was compared for Ge.", "limits": "There is no silicon channel, gate metal or fixed charge, and the layer was put at the interface by hand. The potentials have no explicit long-range electrostatics. PET-MAD's energies favour large dipoles more than r²SCAN's do, so it probably exaggerates differences between layers. The slab's free faces can set its gap. The melt's height is fixed by an assumed volume for each oxide, which the added thickness mostly repeats.", "note": "This is one small glass. Its step scatters from glass to glass by 0.6 to 1.2 V, depending on the layer, so only the mean of many is a prediction. A state's shares are as our DFT code divides it among the atoms, and another division would give other shares.", "caution": "Some of these results are doubtful; see the notes after them.", "zero_of_the_shifts": "The blank only adds HfO₂ to HfO₂, which should shift nothing, yet its vacuum step lies 0.26 ± 0.05 V from that of the stack with no layer, for an unknown cause. So the zero of these shifts is unsure by about that much, and those from the blank were mostly more negative than the measured ones. This layer's mean shift is negative from the blank and positive from the stack with no layer, so the calculation doesn't show which way it moves a threshold.", "threshold_shift_of_all_cells_V": {"mean": -0.188, "standard_error": 0.068, "cells": 127, "mean_from_the_stack_with_no_layer": 0.074}, "r2SCAN": {"vacuum_step_hafnia_less_silica_eV": -1.864, "slab_gap_eV": 4.126, "highest_filled_state_shares": {"O": 0.95, "Si": 0.02, "Hf": 0.01, "Ge": 0.01, "Dy": 0.01}, "lowest_empty_state_shares": {"O": 0.47, "Si": 0.01, "Hf": 0.39, "Ge": 0.08, "Dy": 0.05}, "threshold_shift_V": 0.363, "largest_force_left_eV_per_angstrom": 0.094, "dopants": {"Dy": {"effective_coordination_number": 5.15, "oxygen_bond_angstrom": 2.276, "share_of_its_oxygens_on_Si": 0.62, "share_of_its_oxygens_on_Hf": 0.31}, "Ge": {"effective_coordination_number": 3.97, "oxygen_bond_angstrom": 1.746, "share_of_its_oxygens_on_Si": 0.29, "share_of_its_oxygens_on_Hf": 0.43}}, "Si_O_Si_bridges": 42, "oxygens_on_one_Si": 12, "O_O_bonds": 0}, "structure_from_the_learned_potentials": {"cell_angstrom": [10.5, 10.5, 29.0], "elements": "O Si O O O O Si O O O Si O O O Si O O Si O Si O Si O O O Si O Si Si O Si Si O O O O Si O O O O O Si O O O O O Si Si Si Si O O O O O O O O Si O O Si Si Si O O Si O Si O O Hf O Hf Hf Hf Hf O Hf O Hf Hf O O Hf O Hf O Hf O Hf O O Hf O O O Hf O Hf O O O O O O O O O O Hf O O O O O O O O O O O Hf Hf Hf O Hf O O Hf O O O O Hf O Hf O Hf O O O Ge Ge O O O O O Dy O O O O Dy O O Ge Dy Dy Ge O O O", "tags": "0101000010011010010001010111010000100011110111101101010110111110100100111122112212211212121122221111122122211221212221111222122111121211122221211111111111111111111111", "positions_angstrom": [[2.121, 7.28, 5.173], [6.472, 9.374, 9.731], [10.264, 1.556, 7.908], [3.998, 4.556, 13.758], [2.691, 8.242, 7.662], [8.355, 8.876, 6.727], [4.831, 10.38, 6.056], [0.05, 10.174, 5.947], [8.13, 0.996, 11.986], [6.27, 8.581, 8.295], [0.687, 0.964, 6.684], [0.709, 10.393, 13.234], [1.276, 2.438, 9.928], [10.127, 7.461, 5.544], [0.25, 8.823, 13.542], [0.096, 8.623, 7.96], [5.405, 4.219, 6.322], [4.84, 5.632, 10.064], [1.073, 3.748, 7.512], [0.381, 2.865, 8.667], [3.674, 9.359, 5.478], [8.852, 3.831, 10.599], [3.021, 3.514, 5.65], [7.542, 8.671, 10.757], [0.8, 4.905, 5.189], [6.09, 0.946, 15.864], [5.474, 9.953, 15.433], [3.422, 4.474, 12.284], [0.868, 6.426, 5.756], [4.328, 4.328, 10.938], [1.425, 3.586, 5.937], [3.498, 0.993, 8.279], [4.831, 1.484, 5.582], [4.603, 10.494, 7.649], [7.033, 0.403, 9.568], [6.742, 6.724, 6.565], [9.913, 8.779, 6.497], [4.023, 2.496, 7.881], [3.4, 0.814, 9.863], [1.28, 4.957, 10.364], [7.447, 9.448, 13.528], [8.367, 5.291, 11.096], [6.857, 8.356, 6.809], [3.525, 6.55, 9.914], [2.614, 5.973, 12.216], [9.614, 3.77, 9.173], [5.974, 6.268, 11.003], [1.055, 6.288, 7.375], [2.113, 6.31, 10.655], [7.117, 5.731, 12.038], [1.317, 7.613, 8.265], [8.053, 8.586, 12.286], [0.813, 2.128, 5.534], [9.667, 8.544, 12.355], [2.126, 0.716, 7.427], [3.452, 0.23, 12.447], [2.235, 3.356, 12.195], [6.137, 9.443, 5.813], [7.515, 2.938, 10.435], [1.257, 7.457, 9.897], [4.353, 0.371, 11.103], [10.044, 3.391, 11.665], [5.028, 1.543, 16.907], [5.452, 5.758, 6.936], [7.089, 1.43, 10.865], [3.242, 7.932, 6.144], [4.287, 6.706, 6.329], [5.07, 9.481, 10.595], [4.372, 2.923, 6.338], [5.309, 5.519, 8.542], [1.063, 3.524, 11.116], [7.494, 7.117, 12.871], [9.533, 4.947, 18.111], [7.704, 6.076, 17.806], [2.566, 3.319, 21.806], [4.316, 4.733, 22.292], [4.334, 5.61, 18.18], [9.562, 3.612, 19.683], [4.316, 9.98, 22.306], [6.07, 5.845, 22.012], [6.028, 8.226, 19.692], [9.565, 3.315, 21.81], [0.816, 4.73, 22.292], [2.585, 8.208, 19.511], [7.285, 6.084, 15.852], [2.566, 0.593, 22.01], [9.549, 8.507, 19.611], [4.315, 8.606, 23.777], [0.882, 0.567, 18.351], [7.812, 3.358, 23.765], [4.478, 0.42, 18.543], [2.513, 4.33, 18.173], [9.567, 2.064, 23.394], [2.565, 8.567, 21.822], [4.312, 3.361, 23.763], [0.817, 9.979, 22.306], [2.61, 10.029, 15.11], [7.583, 0.594, 16.457], [8.143, 2.401, 18.945], [0.997, 5.66, 17.89], [3.556, 9.334, 17.597], [7.818, 4.731, 22.295], [0.815, 6.165, 23.823], [7.753, 9.729, 20.218], [4.316, 0.922, 23.822], [6.063, 3.321, 21.808], [6.063, 8.568, 21.822], [0.858, 4.614, 20.143], [0.787, 1.825, 16.882], [0.816, 0.921, 23.824], [0.819, 3.359, 23.763], [0.643, 7.205, 19.335], [2.566, 7.312, 23.401], [4.362, 4.164, 19.96], [7.821, 6.165, 23.826], [9.566, 0.588, 22.014], [6.068, 0.593, 22.012], [2.709, 6.853, 17.952], [7.82, 4.576, 20.248], [0.484, 2.156, 19.644], [0.996, 9.672, 20.086], [9.567, 5.843, 22.008], [9.564, 8.564, 21.821], [4.316, 6.166, 23.821], [6.29, 3.378, 19.67], [7.814, 9.978, 22.308], [6.066, 2.069, 23.393], [6.288, 4.473, 17.984], [2.337, 3.182, 19.742], [1.29, 4.45, 15.776], [6.128, 9.649, 18.238], [2.567, 2.069, 23.391], [4.224, 9.654, 20.15], [2.565, 5.845, 22.007], [9.028, 7.871, 17.509], [2.78, 1.378, 18.936], [7.638, 0.494, 18.541], [7.816, 0.92, 23.827], [9.568, 7.311, 23.401], [0.816, 8.606, 23.777], [6.068, 7.314, 23.403], [5.888, 7.021, 17.998], [7.811, 8.605, 23.779], [9.494, 10.334, 18.562], [2.284, 0.526, 13.715], [3.885, 9.19, 15.869], [9.8, 8.998, 14.943], [5.527, 1.453, 11.391], [4.256, 7.09, 19.926], [6.678, 4.717, 13.167], [1.38, 7.758, 13.772], [5.82, 4.239, 15.06], [9.899, 2.481, 14.6], [2.234, 2.096, 14.44], [5.902, 1.454, 19.499], [6.43, 2.006, 14.694], [6.581, 7.907, 14.895], [0.692, 6.784, 16.228], [4.306, 7.684, 15.108], [10.392, 8.312, 16.455], [2.551, 6.117, 14.805], [8.5, 1.022, 14.052], [0.887, 2.788, 15.412], [7.877, 7.239, 19.624], [4.269, 5.259, 16.254], [0.994, 9.32, 17.316]]}, "structure_after_r2SCAN": {"cell_angstrom": [10.5, 10.5, 29.0], "elements": "O Si O O O O Si O O O Si O O O Si O O Si O Si O Si O O O Si O Si Si O Si Si O O O O Si O O O O O Si O O O O O Si Si Si Si O O O O O O O O Si O O Si Si Si O O Si O Si O O Hf O Hf Hf Hf Hf O Hf O Hf Hf O O Hf O Hf O Hf O Hf O O Hf O O O Hf O Hf O O O O O O O O O O Hf O O O O O O O O O O O Hf Hf Hf O Hf O O Hf O O O O Hf O Hf O Hf O O O Ge Ge O O O O O Dy O O O O Dy O O Ge Dy Dy Ge O O O", "tags": "0101000010011010010001010111010000100011110111101101010110111110100100111122112212211212121122221111122122211221212221111222122111121211122221211111111111111111111111", "positions_angstrom": [[2.121, 7.28, 5.173], [6.516, 9.365, 9.708], [10.264, 1.556, 7.908], [4.132, 4.41, 13.644], [2.691, 8.242, 7.662], [8.355, 8.876, 6.727], [4.831, 10.38, 6.056], [0.05, 10.174, 5.947], [8.211, 0.95, 11.891], [6.27, 8.581, 8.295], [0.687, 0.964, 6.684], [0.762, 10.34, 13.173], [1.273, 2.45, 9.928], [10.127, 7.461, 5.544], [0.366, 8.737, 13.413], [0.096, 8.623, 7.96], [5.405, 4.219, 6.322], [4.836, 5.601, 10.049], [1.073, 3.748, 7.512], [0.381, 2.865, 8.667], [3.674, 9.359, 5.478], [8.84, 3.828, 10.559], [3.021, 3.514, 5.65], [7.612, 8.65, 10.697], [0.8, 4.905, 5.189], [6.276, 0.833, 15.673], [5.581, 9.883, 15.232], [3.472, 4.363, 12.211], [0.868, 6.426, 5.756], [4.33, 4.247, 10.837], [1.425, 3.586, 5.937], [3.498, 0.993, 8.279], [4.831, 1.484, 5.582], [4.603, 10.494, 7.649], [7.045, 0.4, 9.535], [6.742, 6.724, 6.565], [9.913, 8.779, 6.497], [4.023, 2.496, 7.881], [3.424, 0.798, 9.866], [1.241, 4.968, 10.406], [7.627, 9.388, 13.48], [8.387, 5.327, 10.954], [6.857, 8.356, 6.809], [3.527, 6.524, 9.915], [2.698, 5.883, 12.199], [9.605, 3.753, 9.145], [5.948, 6.239, 11.011], [1.055, 6.288, 7.375], [2.125, 6.294, 10.664], [7.167, 5.712, 11.948], [1.317, 7.613, 8.265], [8.16, 8.537, 12.207], [0.813, 2.128, 5.534], [9.777, 8.449, 12.235], [2.126, 0.716, 7.427], [3.522, 0.071, 12.404], [2.225, 3.313, 12.179], [6.137, 9.443, 5.813], [7.499, 2.939, 10.432], [1.278, 7.45, 9.902], [4.401, 0.317, 11.07], [10.009, 3.392, 11.651], [5.275, 1.422, 16.777], [5.452, 5.758, 6.936], [7.114, 1.414, 10.839], [3.242, 7.932, 6.144], [4.287, 6.706, 6.329], [5.124, 9.44, 10.57], [4.372, 2.923, 6.338], [5.309, 5.519, 8.542], [1.036, 3.518, 11.124], [7.569, 7.078, 12.794], [9.786, 4.737, 17.898], [7.961, 5.854, 17.592], [2.833, 3.068, 21.582], [4.584, 4.482, 22.068], [4.588, 5.428, 17.992], [9.818, 3.379, 19.447], [4.583, 9.729, 22.082], [6.338, 5.594, 21.788], [6.299, 8.02, 19.473], [9.832, 3.064, 21.586], [1.083, 4.479, 22.068], [2.81, 7.998, 19.279], [7.508, 5.919, 15.661], [2.833, 0.342, 21.786], [9.804, 8.282, 19.395], [4.582, 8.355, 23.553], [1.144, 0.362, 18.168], [8.079, 3.106, 23.541], [4.747, 0.214, 18.369], [2.811, 4.11, 17.973], [9.834, 1.813, 23.17], [2.833, 8.316, 21.598], [4.58, 3.11, 23.539], [1.084, 9.727, 22.082], [2.68, 9.928, 15.048], [7.774, 0.406, 16.22], [8.393, 2.202, 18.666], [1.266, 5.412, 17.656], [3.767, 9.159, 17.428], [8.085, 4.48, 22.072], [1.083, 5.914, 23.599], [7.996, 9.506, 19.987], [4.584, 0.671, 23.598], [6.331, 3.069, 21.584], [6.331, 8.317, 21.598], [1.116, 4.386, 19.904], [0.974, 1.658, 16.74], [1.084, 0.67, 23.6], [1.086, 3.108, 23.539], [0.882, 6.992, 19.133], [2.834, 7.061, 23.177], [4.632, 3.952, 19.768], [8.089, 5.913, 23.602], [9.833, 0.336, 21.79], [6.336, 0.342, 21.788], [2.933, 6.646, 17.737], [8.078, 4.332, 20.022], [0.743, 1.93, 19.463], [1.257, 9.459, 19.893], [9.835, 5.592, 21.784], [9.832, 8.313, 21.597], [4.584, 5.915, 23.597], [6.548, 3.151, 19.434], [8.082, 9.727, 22.084], [6.334, 1.818, 23.169], [6.512, 4.27, 17.755], [2.604, 2.964, 19.527], [1.528, 4.318, 15.709], [6.381, 9.437, 17.996], [2.834, 1.818, 23.168], [4.509, 9.438, 19.948], [2.832, 5.594, 21.783], [9.229, 7.678, 17.312], [3.041, 1.16, 18.743], [7.9, 0.286, 18.303], [8.084, 0.668, 23.603], [9.835, 7.06, 23.177], [1.084, 8.355, 23.553], [6.335, 7.063, 23.179], [6.16, 6.827, 17.791], [8.079, 8.354, 23.555], [9.748, 10.144, 18.37], [2.363, 0.424, 13.645], [4.024, 9.089, 15.678], [9.952, 8.847, 14.829], [5.562, 1.405, 11.395], [4.505, 6.89, 19.682], [6.821, 4.632, 13.036], [1.545, 7.718, 13.599], [6.001, 4.112, 14.911], [10.071, 2.452, 14.512], [2.415, 1.991, 14.355], [6.191, 1.217, 19.321], [6.643, 1.908, 14.534], [6.769, 7.825, 14.845], [0.912, 6.608, 16.026], [4.48, 7.597, 14.921], [10.607, 8.114, 16.281], [2.755, 6.037, 14.651], [8.708, 0.952, 13.932], [1.071, 2.679, 15.311], [8.137, 7.012, 19.429], [4.485, 5.184, 16.061], [1.209, 9.073, 17.199]]}, "notes_on_the_results": {"known_limit": "Where our DFT code holds a lanthanide's 4f shell in the core, it uses pslibrary's PAW files with an added f projector. That projector was set by agreement with VASP, so a repeat in VASP isn't wholly independent. "}, "run_times": ["melt and quench of 2 cells with the learned potential PET-MAD, 64 runs (166 atoms): 1,964 to 5,375 s each on 4 vCPUs (AMD EPYC, Intel Xeon).", "r²SCAN relaxation in our DFT code, 128 runs (166 atoms): 105 to 1,311 s each on 16 vCPUs (AMD EPYC, Intel Xeon).", "HSE06 single point in our DFT code, 4 runs (166 atoms): 472 to 553 s each on 16 vCPUs (AMD EPYC)."]}